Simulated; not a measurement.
{"formula": "Ba2Ag3In4Sn", "space_group": "P-4m2", "property": "relaxed structure and formation energy", "method": {"name": "r²SCAN", "program": "dft", "known_error": "On alloys and other crystals with few anions or none in our tests, it missed measured formation enthalpies by 0.05 eV per atom and volumes by 1.5% on average. Its competing phases and elements may have used any of our builds. Put on one zero, their energies agreed within 0.13 meV per atom in nine of ten, but about one magnetic run in fifty ended in another state."}, "notes": ["A learned potential took the relaxation's first steps, and DFT finished it. No distortion of lower symmetry was looked for, except any that an order of spins or orbitals brings, so the crystal may be unstable against one.", "The values with spin–orbit coupling rest on a further run, with no atom moved. All the others leave it out.", "The hull is built from a list of measured and predicted phases of these elements, in the same method. Most of those were relaxed by a learned potential and then loosely by DFT, which in a few left the potential's cell as it was.", "In our tests the cohesive energies of 22 transition metals missed by 0.4 eV per atom on average, and a compound carries its elements' errors in proportion.", "The states at the Fermi level are averaged over about 0.1 eV.", "A label such as Ag1 counts that element's sites, in the structure's order.", "The formation energy is relative to bcc Ba, fcc Ag, tetragonal In and grey Sn.", "Our list of phases has no other structure of this formula, so none was compared.", "r²SCAN puts grey tin, the reference for Sn, about 0.1 eV per atom too far below white tin, the metal (against the real difference in Mehl et al., arXiv:2010.07168). So a metal's formation energy can be about 0.1 eV too high for each Sn atom, as our fit to measured intermetallics also finds, with a wide scatter. That changes its energy above the hull only where elemental Sn is a competing phase."], "values": {"formation_energy_eV_per_atom": -0.407, "energy_above_hull_meV_per_atom": 40, "cohesive_energy_eV_per_atom": 2.96, "band_gap_eV": 0.0, "states_at_fermi_level_per_eV_per_atom": 0.47, "unenhanced_sommerfeld_coefficient_mJ_per_K2_per_mol_of_atoms": 1.1, "density_g_per_cm3": 7.08, "volume_Å3_per_atom": 27.6, "magnetic_order": "none", "formation_energy_with_spin_orbit_eV_per_atom": -0.409, "band_gap_with_spin_orbit_eV": 0.0, "states_at_fermi_level_with_spin_orbit_per_eV_per_atom": 0.46, "dimensions_of_bonding": 3, "is_polar": false, "nearest_neighbours_Å": {"Ag–In": 2.79, "In–Sn": 2.93, "Ba–In": 3.65}, "neighbours": {"Ba": "8 In (4 at 3.65 and 4 at 3.82 Å), 6 Ag (4 at 3.66 and 2 at 3.89 Å) and 2 Sn at 3.89 Å", "Ag1": "4 In at 2.93 Å, 4 Sn at 3.38 Å and 4 Ba at 3.89 Å [distorted cuboctahedron]", "Ag2": "5 In (1 at 2.79 and 4 at 2.86 Å) and 4 Ba at 3.66 Å", "In1 and In2": "4 Ag at 2.86 Å, 4 In at 3.38 Å and 4 Ba at 3.82 Å [distorted cuboctahedron]", "In3": "3 Ag (1 at 2.79 and 2 at 2.93 Å), 2 Sn at 2.93 Å and 4 Ba at 3.65 Å", "Sn": "4 In at 2.93 Å, 4 Ag at 3.38 Å and 4 Ba at 3.89 Å [distorted cuboctahedron]"}, "lowest_mixture_of_other_formulas": [{"formula": "BaAgIn3", "space_group": "I4mm", "share_of_atoms": 0.5, "formation_energy_eV_per_atom": -0.47, "structure_is_from": "OQMD"}, {"formula": "BaAgIn2Sn", "space_group": "I4mm", "share_of_atoms": 0.25, "formation_energy_eV_per_atom": -0.497, "structure_is_from": "OQMD"}, {"formula": "BaAgSn", "space_group": "Imm2", "share_of_atoms": 0.15, "formation_energy_eV_per_atom": -0.583, "structure_is_from": "OQMD"}, {"formula": "Ag", "share_of_atoms": 0.1}], "energy_above_that_mixture_meV_per_atom": 40}, "structure": {"cell": {"a": 4.776, "c": 12.102}, "sites": [["Ba", "2g", 0, 0.5, 0.254], ["Ag", "1a", 0, 0, 0], ["Ag", "2g", 0, 0.5, 0.6295], ["In", "1c", 0.5, 0.5, 0.5], ["In", "1d", 0, 0, 0.5], ["In", "2g", 0, 0.5, 0.8596], ["Sn", "1b", 0.5, 0.5, 0]], "relaxed_in": "r²SCAN", "before_relaxation": {"source": "a calculated one from the Alexandria database", "space_group": "P-4m2", "cell": {"a": 4.825, "c": 12.159}, "sites": [["Ba", "2g", 0, 0.5, 0.2529], ["Ag", "1a", 0, 0, 0], ["Ag", "2g", 0, 0.5, 0.6301], ["In", "1c", 0.5, 0.5, 0.5], ["In", "1d", 0, 0, 0.5], ["In", "2g", 0, 0.5, 0.8593], ["Sn", "1b", 0.5, 0.5, 0]]}}, "notes_on_the_results": {"notes": ["No lower state came from starting with parallel spins."]}, "run_times": {"relaxation_and_ground_state": ["The learned potential PET-MAD, first guess at the structure, which DFT may not use (10 atoms): 15 s on 4 vCPUs (AMD EPYC).", "r²SCAN single point, 5 runs (10 atoms): from 14 s (128 k-points, light settings) to 31 s (324 k-points) on 4 vCPUs (AMD EPYC), summing to 1.8 min.", "r²SCAN relaxation (10 atoms, 128 k-points, 4 steps): 28 s on 4 vCPUs (AMD EPYC).", "r²SCAN single point with band energies (10 atoms, 192 k-points, bands at 104 k-points): 16 s on 16 vCPUs (AMD EPYC).", "r²SCAN single point with density of states (10 atoms, 72 k-points, 576-point k-mesh for the density of states): 35 s on 4 vCPUs (AMD EPYC).", "r²SCAN+SOC single point with density of states (10 atoms, 72 k-points, 576-point k-mesh for the density of states): 33 s on 16 vCPUs (AMD EPYC).", "Together these used 26 vCPU-minutes."]}}